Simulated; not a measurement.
{"series": "Wet etching of Si(OH)₃–NHSiH₃, with 4 further water molecules", "what_changes": "the etchant", "about": "These values are gathered from the members' own records, and the series may have further members that aren't given here. A pair of members is compared in the methods that have both. The methods disagree on it if two put it in opposite orders, each by more than any stated margin, and it's otherwise too close to tell if one is within that margin. Signs are counted likewise. A percentage is null where the mean size is within the margin. Agreement between methods doesn't show that they're right.", "quantities": [{"quantity": "the free-energy barrier at 25 °C, in kJ/mol, as the largest rise from the separate reactants, their complex or an intermediate", "methods_and_checks": ["Each cluster is a free molecule, whose name gives the bond that breaks after a dash, or as atoms 1 and 2 of its SMILES, and one step's rate isn't a film's etch rate. The functionals' values are def2-TZVPD single points by PySCF 2.15.1, in SMD water unless another continuum is named, on B3LYP-D4's structures, which a learned potential proposed, and with B3LYP-D4's vibrations. Any CCSD(T) is Psi4 1.11's DLPNO, with MP2's correction to the basis limit and ωB97M-V's solvation. The separate reactants are the cluster alone, and the etchant with its waters, each at 1 mol/L but for water, which is pure. Every method's barrier is along the path whose top is the lowest found by ωB97M-V, though it may start from a minimum beside that path, and every method's highest free energy is on that same path, which needn't be the lowest by the other methods. These calculations missed their check against measurements. ωB97M-V's barriers are 13 kJ/mol (17%) off on average for molecules in water, and order 49 of 53 clearly different pairs rightly, but its differences are about as far off as the measured ones are large. Against films' etch rates it's 27 kJ/mol (30%) off for Si, Ge and their compounds, and 44 (54%) too low for metals' oxides. It orders only 24 of 35 clear pairs of films rightly, and wrongly makes nitride faster than silica in dilute HF, and Ge slower than Si in H₂O₂.", {"for": ["OH⁻", "H₃O⁺ (hydrolysis)"], "about": "Water's own path also runs in such a bath, so a barrier above water's doesn't mean that this etchant slows the step."}], "members": [{"member": "water", "note": "Associative.", "ωB97M-V": 87.9, "PBE0-D3(BJ)": 79.9, "r²SCAN-D4": 68.4, "LC-ωPBE-D3(BJ)": 84.2, "ωB97M-V in C-PCM": 89.9}, {"member": "OH⁻", "note": "Associative.", "ωB97M-V": 61.5, "PBE0-D3(BJ)": 64.4, "r²SCAN-D4": 59.4, "LC-ωPBE-D3(BJ)": 61.5, "ωB97M-V in C-PCM": 61.0}, {"member": "H₃O⁺ (hydrolysis)", "note": "Associative.", "ωB97M-V": 33.5, "PBE0-D3(BJ)": 35.5, "r²SCAN-D4": 32.3, "LC-ωPBE-D3(BJ)": 36.1, "ωB97M-V in C-PCM": 33.1}, {"member": "HF", "note": "Associative.", "ωB97M-V": 50.5, "PBE0-D3(BJ)": 55.2, "ωB97M-V in C-PCM": 53.4}, {"member": "F⁻", "note": "Associative.", "ωB97M-V": 76.2, "PBE0-D3(BJ)": 70.4, "r²SCAN-D4": 57.6, "LC-ωPBE-D3(BJ)": 80.4, "ωB97M-V in C-PCM": 67.7}, {"member": "HF₂⁻", "note": "Associative.", "ωB97M-V": 57.8, "PBE0-D3(BJ)": 52.7, "r²SCAN-D4": 41.0, "LC-ωPBE-D3(BJ)": 59.8}, {"member": "H₃PO₄", "note": "Associative.", "ωB97M-V": 38.5, "PBE0-D3(BJ)": 39.7, "r²SCAN-D4": 35.8, "LC-ωPBE-D3(BJ)": 40.2, "ωB97M-V in C-PCM": 37.0}]}, {"quantity": "the path's highest free energy above the separate reactants at 25 °C, in kJ/mol", "methods_and_checks": ["Each cluster is a free molecule, whose name gives the bond that breaks after a dash, or as atoms 1 and 2 of its SMILES, and one step's rate isn't a film's etch rate. The functionals' values are def2-TZVPD single points by PySCF 2.15.1, in SMD water unless another continuum is named, on B3LYP-D4's structures, which a learned potential proposed, and with B3LYP-D4's vibrations. Any CCSD(T) is Psi4 1.11's DLPNO, with MP2's correction to the basis limit and ωB97M-V's solvation. The separate reactants are the cluster alone, and the etchant with its waters, each at 1 mol/L but for water, which is pure. Every method's barrier is along the path whose top is the lowest found by ωB97M-V, though it may start from a minimum beside that path, and every method's highest free energy is on that same path, which needn't be the lowest by the other methods. These calculations missed their check against measurements. ωB97M-V's barriers are 13 kJ/mol (17%) off on average for molecules in water, and order 49 of 53 clearly different pairs rightly, but its differences are about as far off as the measured ones are large. Against films' etch rates it's 27 kJ/mol (30%) off for Si, Ge and their compounds, and 44 (54%) too low for metals' oxides. It orders only 24 of 35 clear pairs of films rightly, and wrongly makes nitride faster than silica in dilute HF, and Ge slower than Si in H₂O₂.", {"for": ["OH⁻", "H₃O⁺ (hydrolysis)"], "about": "Water's own path also runs in such a bath, so a barrier above water's doesn't mean that this etchant slows the step."}], "members": [{"member": "water", "ωB97M-V": 87.9, "PBE0-D3(BJ)": 79.9, "r²SCAN-D4": 68.4, "LC-ωPBE-D3(BJ)": 84.2, "ωB97M-V in C-PCM": 89.9}, {"member": "OH⁻", "ωB97M-V": 49.3, "PBE0-D3(BJ)": 46.6, "r²SCAN-D4": 41.7, "LC-ωPBE-D3(BJ)": 51.7, "ωB97M-V in C-PCM": 44.0}, {"member": "H₃O⁺ (hydrolysis)", "ωB97M-V": 33.5, "PBE0-D3(BJ)": 35.5, "r²SCAN-D4": 32.3, "LC-ωPBE-D3(BJ)": 36.1, "ωB97M-V in C-PCM": 33.1}, {"member": "HF", "ωB97M-V": 50.5, "PBE0-D3(BJ)": 55.2, "ωB97M-V in C-PCM": 53.4}, {"member": "F⁻", "ωB97M-V": 76.2, "PBE0-D3(BJ)": 70.4, "r²SCAN-D4": 57.6, "LC-ωPBE-D3(BJ)": 80.4, "ωB97M-V in C-PCM": 67.7}, {"member": "HF₂⁻", "ωB97M-V": 57.8, "PBE0-D3(BJ)": 52.7, "r²SCAN-D4": 41.0, "LC-ωPBE-D3(BJ)": 59.8}, {"member": "H₃PO₄", "ωB97M-V": 38.5, "PBE0-D3(BJ)": 39.7, "r²SCAN-D4": 35.8, "LC-ωPBE-D3(BJ)": 40.2, "ωB97M-V in C-PCM": 37.0}]}, {"quantity": "the free energy of the whole reaction with the neutral reagent, between separate molecules with no explicit water at 25 °C, in kJ/mol", "methods_and_checks": ["Each cluster is a free molecule, whose name gives the bond that breaks after a dash, or as atoms 1 and 2 of its SMILES, and one step's rate isn't a film's etch rate. The functionals' values are def2-TZVPD single points by PySCF 2.15.1, in SMD water unless another continuum is named, on B3LYP-D4's structures, which a learned potential proposed, and with B3LYP-D4's vibrations. Any CCSD(T) is Psi4 1.11's DLPNO, with MP2's correction to the basis limit and ωB97M-V's solvation. The separate reactants are the cluster alone, and the etchant with its waters, each at 1 mol/L but for water, which is pure.", "Against eight measured equilibria, ωB97M-V's net reactions are 28 kJ/mol (109%) too favourable for the four in which HF replaces a borate's OH, and 6 (47%) off on average for the rest.", {"for": ["HF"], "about": "Against the NBS tables (Wagman et al., J. Phys. Chem. Ref. Data 11, Suppl. 2, 1982), ωB97M-V in SMD hydrates a lone HF 14 kJ/mol (43%) too weakly, and a water 4 kJ/mol (16%) too strongly, which by itself makes the side with HF too high."}], "members": [{"member": "water", "ωB97M-V": -37.4, "PBE0-D3(BJ)": -35.2, "r²SCAN-D4": -40.4, "LC-ωPBE-D3(BJ)": -33.6, "CCSD(T)": -36.3, "ωB97M-V in C-PCM": -41.5}, {"member": "HF", "ωB97M-V": -71.6, "PBE0-D3(BJ)": -68.0, "r²SCAN-D4": -76.7, "LC-ωPBE-D3(BJ)": -66.6, "CCSD(T)": -71.5, "ωB97M-V in C-PCM": -73.3}, {"member": "H₃PO₄", "ωB97M-V": -30.0, "PBE0-D3(BJ)": -28.2, "r²SCAN-D4": -32.0, "LC-ωPBE-D3(BJ)": -28.0, "CCSD(T)": -30.6, "ωB97M-V in C-PCM": -35.9}], "agreement": {"margin": 4.0, "all methods": {"on_each_member's_sign": {"agree": 3, "disagree": 0}, "on_each_pair's_order": {"agree": 3, "disagree": 0}}, "PBE0-D3(BJ) against ωB97M-V": {"on_each_member's_sign": {"agree": 3, "disagree": 0}, "on_each_pair's_order": {"agree": 3, "disagree": 0}, "mean_difference": 2.53, "mean_absolute_difference_as_percent_of_the_mean_size": 5.5, "mean_absolute_difference_in_changes_between_members_as_percent_of_their_mean_size": 4.3}, "r²SCAN-D4 against ωB97M-V": {"on_each_member's_sign": {"agree": 3, "disagree": 0}, "on_each_pair's_order": {"agree": 3, "disagree": 0}, "mean_difference": -3.37, "mean_absolute_difference_as_percent_of_the_mean_size": 7.3, "mean_absolute_difference_in_changes_between_members_as_percent_of_their_mean_size": 7.5}, "LC-ωPBE-D3(BJ) against ωB97M-V": {"on_each_member's_sign": {"agree": 3, "disagree": 0}, "on_each_pair's_order": {"agree": 3, "disagree": 0}, "mean_difference": 3.6, "mean_absolute_difference_as_percent_of_the_mean_size": 7.8, "mean_absolute_difference_in_changes_between_members_as_percent_of_their_mean_size": 7.2}, "CCSD(T) against ωB97M-V": {"on_each_member's_sign": {"agree": 3, "disagree": 0}, "on_each_pair's_order": {"agree": 3, "disagree": 0}, "mean_difference": 0.2, "mean_absolute_difference_as_percent_of_the_mean_size": 1.3, "mean_absolute_difference_in_changes_between_members_as_percent_of_their_mean_size": 4.1}, "ωB97M-V in C-PCM against ωB97M-V": {"on_each_member's_sign": {"agree": 3, "disagree": 0}, "on_each_pair's_order": {"agree": 3, "disagree": 0}, "mean_difference": -3.9, "mean_absolute_difference_as_percent_of_the_mean_size": 8.4, "mean_absolute_difference_in_changes_between_members_as_percent_of_their_mean_size": 10.1}}}]}